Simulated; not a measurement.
{"material": "amorphous SiO₂/largely crystalline HfO₂ with an oxide layer of 75% Ca and 25% Mg", "family": "dipole layers between amorphous silica and largely crystalline hafnia", "design": {"dopant": "Ca", "codopant": "Mg", "share": 25}, "added_cations_1e14_per_cm2": {"Ca": 5.44, "Mg": 1.81}, "method": "Learned potentials made this structure. NEP89 quenched the two films, and PET-MAD relaxed them, and then, with every mass set to 25 u, melted the middle of the stack at 5000 K, held it at 3200 K for 4.5 ps, cooled it to 1400 K in 9 ps and then to 100 K, and relaxed it. r²SCAN at 500 eV (PAW, Γ point, dipole correction) then relaxed it for up to 12 steps, towards 0.12 eV/Å. Atoms tagged 0 stayed where the potentials put them, and those tagged 2 moved as one body. The undoped stacks' and crystalline oxides' values were calculated beforehand in the DFT code, with the same PAW files. A threshold shift is the vacuum step of a blank, which is the same stack with a layer of HfO₂, less this stack's.", "check_against_measurements": "This method missed its check: for six elements, differences between mean shifts were 0.32 V off, where 0.25 was allowed and predicting no change gives 0.44. That supports a large change's direction, and not its size. The other quantities are unchecked. No measured shift was compared for Ca.", "limits": "There is no silicon channel, gate metal or fixed charge, and the layer was put at the interface by hand. The potentials have no explicit long-range electrostatics. PET-MAD's energies favour large dipoles more than r²SCAN's do, so it probably exaggerates differences between layers. The slab's free faces can set its gap. The melt's height is fixed by an assumed volume for each oxide, which the added thickness mostly repeats.", "note": "This is one small glass. Its step scatters from glass to glass by 0.6 to 1.2 V, depending on the layer, so only the mean of many is a prediction. A state's shares are as the DFT code divides it among the atoms, and another division would give other shares.", "zero_of_the_shifts": "The blank only adds HfO₂ to HfO₂, which should shift nothing, yet its vacuum step lies 0.26 ± 0.05 V from that of the stack with no layer, for an unknown cause. So the zero of these shifts is unsure by about that much, and those from the blank were mostly more negative than the measured ones.", "threshold_shift_of_all_cells_V": {"mean": -0.756, "standard_error": 0.079, "cells": 127, "mean_from_the_stack_with_no_layer": -0.495}, "r2SCAN": {"vacuum_step_hafnia_less_silica_eV": -0.203, "slab_gap_eV": 4.343, "highest_filled_state_shares": {"O": 0.95, "Si": 0.0, "Hf": 0.05, "Mg": 0.0, "Ca": 0.0}, "lowest_empty_state_shares": {"O": 0.61, "Si": 0.26, "Hf": 0.08, "Mg": 0.01, "Ca": 0.04}, "threshold_shift_V": -1.405, "largest_force_left_eV_per_angstrom": 0.068, "dopants": {"Ca": {"effective_coordination_number": 5.07, "oxygen_bond_angstrom": 2.344, "share_of_its_oxygens_on_Si": 0.7, "share_of_its_oxygens_on_Hf": 0.52}, "Mg": {"effective_coordination_number": 4.27, "oxygen_bond_angstrom": 2.018, "share_of_its_oxygens_on_Si": 0.89, "share_of_its_oxygens_on_Hf": 0.56}}, "Si_O_Si_bridges": 38, "oxygens_on_one_Si": 20, "O_O_bonds": 0}, "structure_from_the_learned_potentials": {"cell_angstrom": [10.5, 10.5, 28.0], "elements": "O O O Si O Si O Si O O O Si Si O Si O Si O O Si O O O Si Si O O O Si Si O Si O Si O Si O Si O Si O O Si O Si O O O O Si O O O O O O O O O O Si O Si O Si O O O O O Si O Hf Hf O Hf O O O O O O Hf O Hf Hf O Hf O Hf O O O O O Hf Hf Hf O O Hf O Hf O O O O Hf Hf O O O Hf O O O Hf O O Hf O O O Hf O O O O O O Hf O Hf O O O Hf O O Hf O O Hf O O O O O Mg Ca O O O Ca Ca Mg O Ca Ca Ca", "tags": "1110100110100011111010010000001110010101011001001011010100111100100011102221121221221211112211121112121211212121221211222122212121112122121212211111111111111111", "positions_angstrom": [[2.763, 5.618, 9.726], [0.301, 2.434, 11.149], [4.036, 5.442, 12.168], [3.048, 6.274, 8.272], [6.08, 6.036, 9.736], [3.704, 4.766, 5.806], [3.866, 1.414, 7.317], [5.461, 6.046, 12.74], [0.816, 0.962, 13.915], [5.513, 8.206, 5.192], [8.782, 0.066, 13.534], [8.765, 9.824, 6.124], [5.03, 0.634, 8.134], [2.208, 0.648, 5.368], [2.227, 9.081, 11.489], [4.881, 0.235, 9.676], [5.629, 7.266, 8.824], [7.68, 10.389, 10.205], [9.004, 1.834, 9.432], [8.962, 6.721, 6.316], [2.875, 7.647, 11.208], [8.94, 5.704, 7.595], [10.147, 10.12, 5.28], [1.753, 6.047, 15.413], [7.987, 1.631, 8.111], [7.657, 6.452, 5.345], [0.04, 3.918, 8.753], [5.44, 9.821, 7.242], [5.764, 9.775, 5.635], [8.961, 4.293, 8.392], [1.031, 4.814, 14.719], [6.17, 9.994, 10.385], [1.074, 1.446, 8.824], [3.611, 1.467, 5.716], [2.461, 5.691, 5.204], [5.002, 9.075, 12.883], [8.666, 0.412, 7.314], [4.048, 2.468, 15.1], [1.766, 6.825, 7.45], [1.087, 10.316, 8.963], [6.324, 6.992, 7.389], [8.106, 4.475, 9.764], [2.73, 6.034, 11.316], [6.371, 1.542, 8.184], [6.106, 6.777, 5.784], [3.158, 2.417, 13.77], [8.414, 3.063, 7.462], [5.112, 5.533, 5.38], [2.272, 9.919, 10.068], [1.471, 6.856, 5.841], [6.214, 8.534, 9.613], [10.281, 9.699, 9.616], [4.819, 0.511, 5.04], [3.391, 9.604, 12.73], [8.879, 8.308, 6.721], [5.488, 3.241, 14.872], [3.632, 4.993, 7.427], [3.628, 3.132, 5.394], [0.914, 7.44, 15.223], [0.798, 9.063, 12.183], [9.863, 0.837, 14.534], [5.836, 10.086, 11.958], [1.202, 9.896, 5.786], [1.726, 8.403, 5.307], [7.437, 5.698, 10.629], [1.096, 9.805, 7.391], [4.09, 7.516, 8.47], [7.354, 10.024, 5.308], [8.523, 6.863, 10.85], [1.376, 5.611, 12.041], [0.053, 2.479, 9.574], [10.402, 6.494, 5.574], [3.996, 9.367, 22.526], [9.253, 9.362, 22.538], [5.143, 0.614, 22.96], [2.835, 9.555, 18.75], [1.543, 4.076, 19.268], [0.217, 2.362, 21.142], [1.524, 9.448, 17.192], [5.468, 5.866, 21.141], [5.139, 4.117, 22.955], [1.459, 5.858, 17.102], [3.992, 5.864, 22.526], [7.999, 2.362, 20.955], [5.428, 0.454, 17.117], [1.334, 0.614, 21.424], [6.738, 4.172, 19.375], [0.331, 7.68, 17.23], [8.944, 0.804, 18.717], [5.725, 5.847, 18.804], [0.22, 9.364, 21.143], [7.994, 5.866, 20.954], [1.406, 0.452, 19.313], [6.13, 2.376, 17.381], [3.811, 1.01, 18.45], [1.329, 7.613, 21.42], [7.399, 2.802, 15.672], [2.802, 2.724, 18.289], [6.767, 7.605, 19.295], [2.703, 0.619, 22.899], [0.123, 0.448, 17.719], [10.396, 7.609, 22.953], [2.552, 5.831, 18.873], [5.138, 7.615, 22.957], [1.093, 2.148, 17.256], [6.518, 0.463, 19.154], [7.957, 0.615, 22.917], [7.633, 9.614, 14.937], [3.993, 2.364, 22.528], [4.32, 9.33, 17.462], [2.742, 5.861, 20.937], [9.634, 8.925, 18.218], [1.33, 4.112, 21.421], [2.748, 9.375, 20.938], [4.088, 0.89, 15.557], [5.474, 9.367, 21.146], [7.547, 2.361, 18.829], [6.102, 5.901, 16.845], [2.699, 4.116, 22.894], [9.251, 2.36, 22.538], [0.214, 5.861, 21.138], [9.239, 6.469, 16.89], [7.954, 7.615, 22.911], [6.584, 4.115, 21.437], [10.396, 4.111, 22.956], [3.448, 3.35, 16.362], [2.746, 2.362, 20.937], [8.297, 7.763, 14.426], [2.7, 7.616, 22.889], [4.067, 4.465, 18.641], [7.813, 9.334, 18.812], [8.537, 3.152, 17.34], [9.248, 5.86, 22.537], [9.28, 2.3, 14.881], [7.953, 4.114, 22.911], [8.003, 9.372, 20.956], [7.738, 6.263, 15.611], [10.4, 0.611, 22.958], [1.512, 7.658, 19.14], [6.588, 0.616, 21.441], [4.112, 7.042, 18.559], [5.473, 2.364, 21.147], [6.583, 7.615, 21.438], [6.976, 9.249, 16.902], [8.185, 4.556, 14.965], [5.78, 6.073, 14.332], [3.335, 6.223, 15.338], [5.601, 9.156, 14.386], [2.659, 0.509, 14.038], [4.757, 7.762, 16.082], [9.631, 10.377, 15.869], [6.738, 5.289, 12.048], [5.324, 7.617, 12.299], [8.606, 8.462, 9.268], [10.362, 3.973, 16.439], [4.744, 4.91, 15.635], [6.833, 0.88, 15.472], [1.286, 3.419, 12.944], [9.585, 0.4, 11.414], [10.278, 7.156, 12.852]]}, "structure_after_r2SCAN": {"cell_angstrom": [10.5, 10.5, 28.0], "elements": "O O O Si O Si O Si O O O Si Si O Si O Si O O Si O O O Si Si O O O Si Si O Si O Si O Si O Si O Si O O Si O Si O O O O Si O O O O O O O O O O Si O Si O Si O O O O O Si O Hf Hf O Hf O O O O O O Hf O Hf Hf O Hf O Hf O O O O O Hf Hf Hf O O Hf O Hf O O O O Hf Hf O O O Hf O O O Hf O O Hf O O O Hf O O O O O O Hf O Hf O O O Hf O O Hf O O Hf O O O O O Mg Ca O O O Ca Ca Mg O Ca Ca Ca", "tags": "1110100110100011111010010000001110010101011001001011010100111100100011102221121221221211112211121112121211212121221211222122212121112122121212211111111111111111", "positions_angstrom": [[2.635, 5.544, 9.646], [0.245, 2.357, 11.11], [3.729, 5.304, 12.062], [3.048, 6.274, 8.272], [6.001, 5.969, 9.675], [3.704, 4.766, 5.806], [3.866, 1.414, 7.317], [5.138, 5.922, 12.624], [0.252, 0.812, 13.785], [5.513, 8.206, 5.192], [8.286, -0.099, 13.419], [8.765, 9.824, 6.124], [5.03, 0.634, 8.134], [2.208, 0.648, 5.368], [1.957, 8.975, 11.407], [4.837, 0.209, 9.66], [5.618, 7.249, 8.815], [7.585, 10.364, 10.313], [8.961, 1.823, 9.437], [8.962, 6.721, 6.316], [2.573, 7.543, 11.097], [8.94, 5.704, 7.595], [10.147, 10.12, 5.28], [1.155, 5.936, 15.309], [7.987, 1.631, 8.111], [7.657, 6.452, 5.345], [0.04, 3.918, 8.753], [5.44, 9.821, 7.242], [5.764, 9.775, 5.635], [8.961, 4.293, 8.392], [0.342, 4.785, 14.561], [6.076, 9.949, 10.431], [1.029, 1.448, 8.766], [3.611, 1.467, 5.716], [2.461, 5.691, 5.204], [4.66, 8.926, 12.788], [8.666, 0.412, 7.314], [3.482, 2.295, 14.962], [1.766, 6.825, 7.45], [0.998, 10.326, 8.936], [6.324, 6.992, 7.389], [8.079, 4.475, 9.759], [2.448, 5.932, 11.22], [6.371, 1.542, 8.184], [6.106, 6.777, 5.784], [2.652, 2.23, 13.596], [8.414, 3.063, 7.462], [5.112, 5.533, 5.38], [2.137, 9.882, 10.05], [1.471, 6.856, 5.841], [6.188, 8.501, 9.627], [10.16, 9.753, 9.553], [4.819, 0.511, 5.04], [3.076, 9.485, 12.625], [8.879, 8.308, 6.721], [4.91, 3.087, 14.746], [3.632, 4.993, 7.427], [3.628, 3.132, 5.394], [0.359, 7.356, 15.132], [0.524, 8.976, 12.096], [9.311, 0.694, 14.447], [5.593, 9.944, 11.967], [1.202, 9.896, 5.786], [1.726, 8.403, 5.307], [7.296, 5.629, 10.636], [1.096, 9.805, 7.391], [4.09, 7.516, 8.47], [7.354, 10.024, 5.308], [8.347, 6.81, 10.937], [1.068, 5.538, 11.904], [0.019, 2.454, 9.545], [10.402, 6.494, 5.574], [3.254, 9.181, 22.402], [8.511, 9.176, 22.414], [4.401, 0.428, 22.836], [2.181, 9.412, 18.623], [0.851, 3.895, 19.124], [-0.525, 2.176, 21.017], [0.867, 9.309, 17.104], [4.726, 5.68, 21.016], [4.397, 3.931, 22.831], [0.852, 5.694, 16.955], [3.25, 5.677, 22.401], [7.257, 2.176, 20.831], [4.81, 0.257, 16.982], [0.592, 0.428, 21.299], [6.003, 3.977, 19.249], [-0.305, 7.536, 17.154], [8.244, 0.611, 18.61], [5.044, 5.681, 18.684], [-0.522, 9.178, 21.018], [7.252, 5.68, 20.83], [0.724, 0.293, 19.205], [5.478, 2.189, 17.227], [3.119, 0.837, 18.29], [0.587, 7.427, 21.295], [6.804, 2.614, 15.565], [2.125, 2.56, 18.129], [6.059, 7.436, 19.171], [1.961, 0.433, 22.774], [-0.55, 0.307, 17.638], [9.654, 7.422, 22.829], [1.87, 5.648, 18.759], [4.397, 7.428, 22.832], [0.423, 1.986, 17.111], [5.812, 0.28, 19.025], [7.215, 0.428, 22.792], [7.127, 9.457, 14.835], [3.252, 2.177, 22.403], [3.654, 9.166, 17.315], [2.0, 5.674, 20.812], [8.957, 8.76, 18.093], [0.588, 3.926, 21.296], [2.006, 9.189, 20.814], [3.507, 0.717, 15.406], [4.732, 9.181, 21.022], [6.854, 2.19, 18.709], [5.48, 5.752, 16.741], [1.957, 3.929, 22.77], [8.509, 2.174, 22.413], [-0.528, 5.675, 21.013], [8.65, 6.269, 16.804], [7.212, 7.429, 22.787], [5.842, 3.929, 21.313], [9.654, 3.925, 22.831], [2.812, 3.168, 16.184], [2.004, 2.176, 20.813], [7.782, 7.602, 14.366], [1.958, 7.43, 22.764], [3.374, 4.294, 18.47], [7.137, 9.162, 18.706], [7.904, 2.964, 17.257], [8.506, 5.674, 22.412], [8.701, 2.138, 14.796], [7.211, 3.927, 22.787], [7.261, 9.186, 20.831], [7.146, 6.102, 15.517], [9.658, 0.425, 22.834], [0.782, 7.452, 19.016], [5.846, 0.429, 21.316], [3.421, 6.879, 18.453], [4.731, 2.178, 21.023], [5.842, 7.429, 21.314], [6.356, 9.091, 16.788], [7.593, 4.386, 14.911], [5.29, 5.924, 14.228], [2.74, 6.054, 15.174], [5.106, 8.942, 14.329], [2.113, 0.345, 13.882], [4.165, 7.595, 15.981], [9.057, 10.222, 15.767], [6.475, 5.199, 11.989], [5.019, 7.49, 12.154], [8.538, 8.43, 9.344], [9.698, 3.864, 16.327], [4.15, 4.751, 15.496], [6.246, 0.697, 15.336], [0.934, 3.433, 12.884], [9.492, 0.372, 11.47], [9.917, 7.07, 12.844]]}, "run_times": ["melt and quench of 2 cells with the learned potential PET-MAD, 64 runs (160 atoms): 1,933 to 5,438 s each on 4 vCPUs (AMD EPYC, Intel Xeon).", "r²SCAN relaxation, 127 runs (160 atoms): 93 to 488 s each on 16 vCPUs (AMD EPYC, Intel Xeon).", "HSE06 single point, 4 runs (160 atoms): 426 to 916 s each on 16 vCPUs (AMD EPYC, Intel Xeon)."]}